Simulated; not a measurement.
{"formula": "ThP2O6F2", "space_group": "P-3m1", "property": "refractive index and optical absorption", "method": {"name": "r²SCAN+rVV10 by independent particles, moved to HSE06's gap, without excitons, local fields, phonons or spin–orbit coupling", "program": "dft", "known_error": "In our tests on 54 crystals with direct gaps over 1.2 eV, it missed the refractive index measured below the gap by 3% on average, while Abbe numbers were about a quarter too high, and absorption near the edge was often only half the measured."}, "notes": ["Local fields would lower the index and the absorption most for light polarised perpendicular to its layers. In our tests on four layered semiconductors, that index less the one within the layers was 0.2 to 0.6 too high, so a large birefringence may be half the real one, and a small one many times too small or of the wrong sign.", "The onsets share the error of HSE06's gap. In our tests on 19 crystals other than halides to which it gave over 6 eV, HSE06 missed the measured gap, mostly an edge of absorption, by 0.65 eV on average, and was usually too narrow.", "Coordinates of k are in the reciprocal axes of the conventional cell.", "The remaining notes are on the crystal's structure and ground state.", "The gap in r²SCAN+rVV10 is typically 20 to 30% too narrow, by our tests."], "caution": "The crystal's structure or ground state is in some doubt; see the notes after the results.", "values": {"refractive_index_at_long_wavelengths": 1.62, "electronic_permittivity": 2.64, "refractive_index_at_589_nm": 1.64, "refractive_index_at_589_nm_by_polarisation": {"across c": 1.66, "along c": 1.59}, "birefringence_at_long_wavelengths": 0.069, "birefringence_at_589_nm": 0.074, "abbe_number": 66, "onset_of_direct_absorption_at_1_per_μm_eV": 7.29, "onset_above_band_gap_eV": 0.41, "onset_of_direct_absorption_at_10_per_μm_eV": 7.5, "direct_absorption_at_589_nm_per_μm": 0, "efficiency_of_an_ideal_solar_cell_0.5_μm_thick_by_direct_absorption_percent": 0.0}, "structure": {"cell": {"a": 5.881, "c": 5.13}, "sites": [["Th", "1a", 0, 0, 0], ["P", "2d", "1/3", "2/3", 0.3189], ["O", "6i", 0.1901, 0.8099, 0.2415], ["F", "2d", "1/3", "2/3", 0.6228]], "relaxed_in": "r²SCAN+rVV10", "starting_structure": "a calculated one, made by putting other elements into a structure from the Materials Project or the Crystallography Open Database and relaxing it with the learned potential PET-OMat"}, "ground_state": {"method": "r²SCAN+rVV10", "program": "dft", "energy_above_hull_meV_per_atom": 31, "magnetic_order": "none"}, "notes_on_the_results": {"notes": ["Every transition is moved up by 1.14 eV, which makes the least direct gap 6.88 eV, as in HSE06. That is also its band gap.", "The transition across r²SCAN+rVV10's least direct gap, at a point near k = (0, 0, 0.12), is forbidden or nearly so: its Kane energy 2|p|²/m is under 0.01 eV. The first transition at that point whose mean Kane energy is 1 eV or more lies 1.11 eV higher.", "Direct absorption that is under 1 per μm, but can still matter in a thick piece, begins at the least direct gap of 6.88 eV.", "Some polarisation reaches 1 per μm at 7.28 eV, and at 7.46 eV all of them do, a spread of 0.18 eV. By axis, it is first reached at 7.28 eV across c and 7.46 eV along c.", "Up to 14 eV, the mean ε₂, smoothed by 0.1 eV, has peaks of 2.7 at 9.3 eV, 2.6 at 11.9 eV and 2.7 at 13.6 eV.", "The remaining notes are on the crystal's structure and ground state.", "The crystal's relaxation moved far from the starting structure."]}, "run_times": {"this_property": ["HSE06 single point with band energies (11 atoms, 48 k-points, bands at 1 k-point): 10 s on 16 vCPUs (AMD EPYC).", "r²SCAN+rVV10 single point with independent-particle optics (11 atoms, 150 k-points, 84 bands, k·p interpolation between the k-points): 59 s on 4 vCPUs (Intel Xeon).", "r²SCAN+rVV10 single point with independent-particle optics (11 atoms, 150 k-points, 1 k-point for the optics, 36 empty bands): 25 s on 4 vCPUs (Intel Xeon).", "Together these used 8.3 vCPU-minutes."]}}